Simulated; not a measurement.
{"formula": "Mn(BH4)2", "space_group": "P-4n2", "property": "band gap", "method": {"name": "HSE06, without phonons or spin–orbit coupling", "program": "dft", "known_error": "We have no test on such salts of divalent manganese, and in our tests on ten ionic halides without moments, to which it gave 4 to 6 eV, HSE06 was 1.1 to 2.6 eV narrower than the measured band gap."}, "notes": ["Excitations within a partly filled d shell can absorb light far below this gap.", "The remaining notes are on the crystal's structure and ground state.", "The measured crystal that matches it was made under high pressure, and may be only metastable at normal pressure.", "A real form can lie above another if it is made at high pressure or temperature. DFT can also misrank two forms, as r²SCAN puts rutile above anatase, and hcp Co above bcc.", "r²SCAN can choose the wrong magnetic order, or give one to a crystal that really has none."], "caution": "The crystal's structure or ground state is in some doubt; see the notes after the results.", "structure": {"cell": {"a": 5.552, "c": 5.908}, "sites": [["Mn", "2a", 0, 0, 0], ["B", "4f", 0.2503, 0.2497, 0.25], ["H", "8i", 0.0356, 0.2188, 0.2848], ["H", "8i", 0.1411, 0.6714, 0.9149]], "relaxed_in": "r²SCAN", "starting_structure": "a measured one from the Crystallography Open Database"}, "values": {"band_gap_eV": 5.33, "gap_type": "indirect", "valence_top_at": "A", "conduction_bottom_at": "Γ", "least_direct_gap_eV": 5.5, "least_direct_gap_at": "Γ"}, "ground_state": {"method": "r²SCAN", "program": "dft", "energy_above_hull_meV_per_atom": 6, "band_gap_eV": 3.59, "magnetic_order": "antiferromagnetic"}, "notes_on_the_results": {"notes": ["The remaining notes are on the crystal's structure and ground state.", "The crystal lies 6 meV per atom above another structure of this formula, one from the Materials Project in space group I4_1/acd."]}, "run_times": {"this_property": ["HSE06 single point (22 atoms, 32 k-points, spin-polarised): 17 s on 16 vCPUs (AMD EPYC)."]}}